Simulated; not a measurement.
{"formula": "LaY2Mg3Ir2Pd", "space_group": "Amm2", "property": "Bader charges", "method": {"name": "r²SCAN, with Bader's analysis of the density", "program": "our DFT code", "known_error": "In our tests on over 100 crystals, our DFT code's and VASP's mean charges of an element differed by 0.01 e in the median, and by about 0.3 e at most, in perchlorates, where our DFT code's match a calculation with all the electrons."}, "notes": ["A Bader charge is not an oxidation state: in a salt it's usually smaller, and in an alloy it also counts how the atoms share the space.", "Our own script averages the atoms' charges, and gives any maximum of the density on a bond between two like atoms of a non-metal or metalloid to those atoms.", "Electrons between the atoms, as in an electride, count as an atom's unless the density has a maximum there.", "The values leave out spin–orbit coupling."], "values": {"mean_charges_e": {"La": 1.28, "Y": 1.62, "Mg": 1.4, "Ir": -2.8, "Pd": -3.11}, "mean_basin_volumes_Å3": {"La": 22.3, "Y": 16.4, "Mg": 7.5, "Ir": 37.3, "Pd": 40.7}}, "structure": {"cell": {"a": 4.033, "b": 12.818, "c": 7.462}, "sites": [["La", "2a", 0, 0, 0], ["Y", "4d", 0, 0.2088, 0.3677], ["Mg", "2b", 0.5, 0, 0.3377], ["Mg", "4e", 0.5, 0.1254, 0.6947], ["Ir", "4e", 0.5, 0.1691, 0.074], ["Pd", "2a", 0, 0, 0.5707]], "relaxed_in": "r²SCAN", "starting_structure": "a calculated one from the Open Quantum Materials Database"}, "ground_state": {"method": "r²SCAN", "program": "our DFT code", "energy_above_hull_meV_per_atom": 3, "magnetic_order": "none"}, "run_times": {"this_property": ["Our DFT code, r²SCAN single point with Bader charges (9 atoms, 480 k-points): 48 s on 4 vCPUs (AMD EPYC)."]}}